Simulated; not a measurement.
{"formula": "Co4NiAl5", "space_group": "P4/mmm", "property": "electric field gradients and quadrupole couplings", "method": {"name": "r²SCAN", "program": "our DFT code", "known_error": "In our tests on 74 crystals, none a known magnet or with a U, 83 quadrupole couplings lay typically 10% from the measured ones, but small ones can be far off, and in four salts with nearly degenerate d orbitals Fe's Mössbauer splittings were mostly 1.6 to 3 times too large."}, "notes": ["The gradients are for atoms at rest. Vzz is the tensor's principal value of largest size. A coupling is the size of eQVzz/h, for the isotope's tabulated quadrupole moment Q (Stone, IAEA, INDC(NDS)-0833, 2021). A site's number counts its element's sites in the structure's order.", "The gradient at Ni is less sure than the known error says. In our repeats of gradients over 0.3 × 10²¹ V/m² that passed our other checks, our DFT code's and VASP's sizes differed by over a quarter at 17 of 48 sites of Ni and 12 of 44 of Ir, against 4% of all others.", "The gradients are those of the magnetic state, whose order, uneven filling of the orbitals or slight distortion can give a site a gradient or an asymmetry that the structure's symmetry forbids. Where it makes a site's atoms differ, the largest is given. An NQR line leaves out the hyperfine field of that order, which would split it.", "The remaining notes are on the crystal's structure and ground state.", "r²SCAN puts the magnetic metals Cr, Fe and Co too low in energy beside many of their compounds, so one that has been made can seem unstable, most of all where that element is among its competing phases.", "r²SCAN can give a metal moments that are too large, or that the real one lacks, and can choose the wrong order."], "caution": "Some of these results are doubtful; see the notes after them.", "structure": {"cell": {"a": 2.841, "c": 14.212}, "sites": [["Co", "2g", 0, 0, 0.1998], ["Co", "2g", 0, 0, 0.4002], ["Ni", "1a", 0, 0, 0], ["Al", "1d", 0.5, 0.5, 0.5], ["Al", "2h", 0.5, 0.5, 0.1021], ["Al", "2h", 0.5, 0.5, 0.3009]], "relaxed_in": "r²SCAN", "starting_structure": "a calculated one from the Alexandria database"}, "values": {"sites": {"Co1": {"Vzz_1e21_V_per_m2": -0.92, "asymmetry": 0.61, "isotope": "59Co", "quadrupole_coupling_size_MHz": 9.33, "highest_NQR_line_MHz": 1.92}, "Co2": {"Vzz_1e21_V_per_m2": -0.7, "asymmetry": 0.42, "isotope": "59Co", "quadrupole_coupling_size_MHz": 7.12, "highest_NQR_line_MHz": 1.5}, "Ni": {"Vzz_1e21_V_per_m2": -0.38, "asymmetry": 0.19, "isotope": "61Ni", "quadrupole_coupling_size_MHz": 1.5, "highest_NQR_line_MHz": 0.753}, "Al1": {"Vzz_1e21_V_per_m2": 0.13, "asymmetry": 0.01, "Vzz_axis": "at right angles to c", "isotope": "27Al", "quadrupole_coupling_size_MHz": 0.47, "highest_NQR_line_MHz": 0.141}, "Al2": {"Vzz_1e21_V_per_m2": -0.11, "asymmetry": 0.05, "Vzz_axis": "at right angles to c", "isotope": "27Al", "quadrupole_coupling_size_MHz": 0.383, "highest_NQR_line_MHz": 0.115}, "Al3": {"Vzz_1e21_V_per_m2": 0.14, "asymmetry": 0.08, "Vzz_axis": "at right angles to c", "isotope": "27Al", "quadrupole_coupling_size_MHz": 0.499, "highest_NQR_line_MHz": 0.15}}}, "ground_state": {"method": "r²SCAN", "program": "our DFT code", "energy_above_hull_meV_per_atom": 4, "magnetic_order": "antiferromagnetic"}, "notes_on_the_results": {"notes": ["By Löwdin's projections, Al1's p orbital along the axis of Vzz holds 0.79 electrons, and the two across it 0.81 each on average; Al2's p orbital along the axis of Vzz holds 0.82 electrons, and the two across it 0.81 each on average; Al3's p orbital along the axis of Vzz holds 0.79 electrons, and the two across it 0.81 each on average. These counts move charge from anions to cations, so they compare only between sites with like neighbours, and to about 0.03 electron. In our tests an imbalance of under 0.2 electron followed the gradient poorly.", "At Co1, Co2 and Ni, a coarser mesh of k-points may change the gradient by up to a quarter, or by 0.04 × 10²¹ V/m² where it is small.", "The remaining notes are on the crystal's structure and ground state.", "In its magnetic order, a distortion strains the crystal by up to 1.1%, which is averaged out in the structure that is given."]}, "run_times": {"this_property": ["Our DFT code, r²SCAN single point with electric field gradients, 2 runs (20 atoms, spin-polarised): 95 s (420 k-points) and 2.1 min (792 k-points) on 16 vCPUs (AMD EPYC).", "Our DFT code, r²SCAN single point (20 atoms, 420 k-points, spin-polarised): 84 s on 16 vCPUs (AMD EPYC).", "Together these used 82 vCPU-minutes."]}}